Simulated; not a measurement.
{"formula": "ZnTe", "space_group": "F-43m", "property": "the electronic and static permittivities, Born charges and optical vibrations at Γ", "method": {"name": "the dielectric response, starting from the crystal as relaxed in LDA", "program": "our DFT code", "run_in": "LDA", "as_run": ["Our DFT code calculated the response to a field and the vibrations at Γ by perturbation theory in LDA, for the relaxed crystal. The k-mesh may be coarse for the vibrations. It wasn't refined further, since a small error in their forces would change the static permittivity by under 4%."], "by_quantity": ["birefringence: LDA, of the electrons alone, at long wavelengths; in size", "refractive index: LDA, of the electrons alone, at long wavelengths"], "in_general": "Perturbation theory gives the electronic permittivity and, except in most magnets, the Born charges. Where it can't take the ground state's functional, another stands in. Harmonic vibrations give the ions' part. Against measurements, r²SCAN's electronic permittivity was typically 5% off (HSE06's 2%), at worst 31% high or 66% low, and the top frequency 3%. Across 120 crystals, r²SCAN's static permittivity was typically 4% off below 20, and 21% above. Our DFT code gives the electrons' response and force constants. A repeat uses VASP. Our own scripts take slopes where runs give only forces or Berry phases, impose symmetry and sum rules, find the modes, and apply Gonze and Lee's formulas.", "caveats": ["In our tests r²SCAN's ε∞ was 7% above measurement in GaAs, but 29% in Cu₂O, whose band edge has d states."]}, "notes": ["Our DFT code calculated the response to a field and the vibrations at Γ by perturbation theory in LDA, for the relaxed crystal. The k-mesh may be coarse for the vibrations. It wasn't refined further, since a small error in their forces would change the static permittivity by under 4%."], "caution": "Some of these results are doubtful; see the notes after them.", "values": {"electronic_permittivity": 9.15, "static_permittivity": 11.3, "refractive_index": 3.025, "birefringence": 0, "lowest_optical_vibration_at_Γ_in_cm⁻¹": 188, "highest_vibration_at_Γ_without_the_longitudinal_shift_in_cm⁻¹": 188, "highest_vibration_at_Γ_with_the_longitudinal_shift_in_cm⁻¹": 210}, "structure": {"cell": {"a": 5.996}, "sites": [["Zn", "4a", 0, 0, 0], ["Te", "4c", 0.25, 0.25, 0.25]], "relaxed_in": "LDA", "starting_structure": "a measured one from the Crystallography Open Database"}, "notes_on_the_results": {"notes": ["Electronic permittivity ε∞, with the ions held: 9.15. Well below the gap and above the vibrations, the mean gives a refractive index of 3.025. In LDA, whose gaps are usually too narrow, the least direct gap is only 1.27 eV, so the index and the figures that follow from it may be too large. In our tests r²SCAN's ε∞ was 7% above measurement in GaAs, but 29% in Cu₂O, whose band edge has d states.", "Born charges in e, as means over directions: Zn +1.91, Te −1.91.", "Static permittivity, with the ions free and the cell held: 11.3. The ions' part comes from the vibration at 188 cm⁻¹, whose kinetic energy is 66% Zn and 34% Te.", "Optical vibrations at Γ, without the longitudinal shift, in cm⁻¹: 188* (×3). Those marked * are infrared-active. With the field that a long polar wave brings, the highest frequency in any direction is 210 cm⁻¹."], "on_the_method": {"caveats": ["In LDA, whose gaps are usually too narrow, the least direct gap is only 1.27 eV, so the index and the figures that follow from it may be too large."]}}, "run_times": {"this_calculation": ["Our DFT code, LDA DFPT Γ-point phonons, permittivity and Born charges with their ground state (2 atoms, 432 k-points, 2,304-point k-mesh for the field's response in a reduced basis): 2.5 min on 4 vCPUs (Intel Xeon)."]}}